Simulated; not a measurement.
{"formula": "BaAg2O2", "space_group": "I4_1/amd", "property": "point defect", "of": {"defect": "interstitial Ba"}, "method": {"name": "HSE06 supercell at one k-point, with the atoms held where r²SCAN left them after a search in PBEsol, and corrected for its size", "program": "VASP 6.6.1, with our DFT code for the band gap and the permittivities, and pydefect 0.10.1 for the correction"}, "notes": ["Charges from +2 to 0 were calculated, in a supercell of 50 atoms whose images lie 10.7 Å apart. There, at one mean-value k-point, away from Γ, VASP relaxed six defect structures with PBEsol, and then, with r²SCAN, the best at each charge that the defect held. A relaxation stops, often at its first step in the second functional, once it is predicted to gain under 4 meV more in the first or 8 meV in the second, and that gain is counted. One that runs out of steps may have up to 50 meV left. The size correction (after Kumagai and Oba) uses a static permittivity of 10.4 to 19.9 by axis.", "Only its likeliest places were calculated, so a lower one may have been missed. Only the nearest neighbours are listed, so longer bonds may be left out.", "The remaining notes are on the crystal's structure and ground state.", "r²SCAN puts Cu's and Ag's filled d levels too high, so such a compound's gap is typically 0.8 to 1.5 eV too narrow, and can close."], "caution": "Some of these results are doubtful; see the notes after them.", "values": {"host_band_gap_eV": 3.06, "stable_charges": [2, 1, 0], "further_charges_may_be_stable": true, "transition_levels": [{"charges": "+2/+1", "above_valence_band_eV": 2.6, "below_conduction_band_eV": 0.46}, {"charges": "+1/0", "above_valence_band_eV": 2.75, "below_conduction_band_eV": 0.31}]}, "structure": {"origin_choice": 2, "cell": {"a": 5.856, "c": 10.813}, "sites": [["Ag", "8c", 0, 0, 0], ["Ba", "4b", 0, 0.25, 0.375], ["O", "8e", 0, 0.25, 0.1363]], "relaxed_in": "r²SCAN", "starting_structure": "a calculated one from the Materials Project"}, "ground_state": {"method": "r²SCAN", "program": "our DFT code", "energy_above_hull_meV_per_atom": 17, "magnetic_order": "none"}, "notes_on_the_results": {"notes": ["VASP then ran HSE06 on three of the defect's structures and on the perfect cell, with the atoms held. Those are the states that were stable in r²SCAN or might become so, and the hybrid hasn't tested any other charge. The valence-band top is the perfect cell's highest level, moved by r²SCAN's step from its k-point to the true top, and the gap of 3.1 eV is HSE06's by our DFT code.", "As the Fermi level rises through the gap, the defect's charge goes from +2 to +1, then 0. (+2/+1) lies 2.60 eV above the valence-band top and 0.46 eV below the conduction-band bottom. (+1/0) lies 2.75 eV above the valence-band top and 0.31 eV below the conduction-band bottom. No negative state was found to be stable in the gap.", "Counting from the valence-band top, the study from r²SCAN's energies, in the same gap, has (+2/+1) at 2.48 eV; (+1/0) at 2.63 eV. Not all of that study's levels are settled.", "At a charge of +2, it has 6 O at 2.71 to 2.77 Å and 4 Ag at 3.06 Å, and 4 Ag atoms have moved 1.1 Å away from it. At a charge of +1, with one unpaired electron, it has 6 O at 2.69 to 2.77 Å and 4 Ag at 3.08 Å, and 4 Ag atoms have moved 1.1 Å away from it. At a charge of 0, it has 6 O at 2.69 to 2.77 Å and 4 Ag at 3.09 to 3.12 Å, and 4 Ag atoms have moved 1.1 to 1.2 Å away from it.", "At a charge of +1 a carrier has a wide orbital, which in so small a cell gains up to 0.14 eV too much by exchange with itself, so it may be bound that much less.", "No run was made at a negative charge, since the search stops where PBEsol shows no level of the defect's own for more electrons, so such a state isn't ruled out.", "The charge +1 is stable by only 0.07 eV, which is within this method's error, so it may not be stable at all. HSE06 often makes so wide a gap too narrow, by a few tenths of an eV or, in the widest, by over 2 eV, so levels may lie further from one edge or both than is given, and one just inside the true gap may be missed."], "on_the_method": {"known_error": "This sort of defect wasn't checked systematically, but donors' levels deeper than 0.1 eV were 0.3 eV from measured ones on average, and anion vacancies' 0.5 eV."}}, "run_times": {"this_property": ["Our DFT code, r²SCAN single point (10 atoms, 75 k-points): 5 s on 4 vCPUs (Intel Xeon Platinum 8488C).", "Our DFT code, HSE06 single point (10 atoms, 75 k-points): 20 s on 16 vCPUs (AMD EPYC).", "Our DFT code, r²SCAN single point with band energies (10 atoms, 5×5×5 k-mesh, bands at 4 k-points): 8 s on 4 vCPUs (AMD EPYC).", "Our DFT code, r²SCAN DFPT Γ-point phonons, permittivity and Born charges with their ground state (10 atoms, 75 k-points, further k-points of its own for the field's response): 18 s on 16 vCPUs (AMD EPYC).", "pydefect, finite-size charge corrections, 9 runs: 2 to 3 s each on 4 vCPUs, summing to 22 s.", "Its runs, timed or not, include those on the perfect crystal, and the semilocal search for the defect's structures."]}}